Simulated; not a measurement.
{"fragment": "RuHCl3", "formula": "RuHCl3", "face": "RuAl(110)", "about": "Part of a network of reactions for the thermal atomic layer deposition of RuAl on itself. The slab was cut from the crystal at rev-vdW-DF2's lattice (a = 2.993 Å), and is 6.3 Å thick, with its lowest 50% of atoms held and Al and Ru outermost. In rev-vdW-DF2 its surface energy is 42% above that of the lowest face that was tried, (100), at chemical potentials midway between those of the film's equilibria with its two neighbouring solids. In rev-vdW-DF2's tests of this slab with Cl, CO and an adatom, a finer k-mesh than the energies' moved an energy of adsorption by up to 0.007 eV (0.4%), a wider cell (where the site was the same) by 0.01 eV (0.6%), and more held layers by 0.05 eV (2.7%), where the percentages are of those energies' mean size. The clean slab has no moment in rev-vdW-DF2, but r²SCAN+rVV10 has a magnetic state that is 1 meV an atom lower, which isn't used.", "method": "Plane-wave PAW DFT. rev-vdW-DF2 made the structures and vibrations, from starts that learned potentials proposed, and r²SCAN+rVV10, optB88-vdW and RPBE are single points on those structures. optB88-vdW is close kin to rev-vdW-DF2, so their agreement shows little, and RPBE has no dispersion, so it binds large fragments too weakly. A star marks what is adsorbed. Each fragment is alone in its cell on a clean face, where a film that grows is crowded and rough. Energies are electronic, with no zero-point energy unless they say so. The slab is Al32Ru32, with its lowest 32 atoms held, in a cell of 1.01 nm² by 22.5 Å, with a dipole correction. Its k-mesh is 2×2 shifted for structures and 3×3 for energies, which are extrapolated from a Gaussian smearing of 0.2 eV. Each energy had a search for lower electronic states. rev-vdW-DF2's also tested for a magnet, and the other methods have spin only where it found one. Free molecules and solids were relaxed in rev-vdW-DF2 too, in cells and meshes of their own, and each method has one cutoff for them and the slab. Atoms count as bonded within 1.22 times the sum of their covalent radii plus 0.1 Å, and hollows of different stacking aren't told apart. Wavenumbers are with the slab held still, so by the reduced mass the stretch of a bond to one of its atoms is too low, by up to about half where that atom is much the lighter.", "search": "The learned potential PET-MAD relaxed 112 starts, which were made by docking it at random sites. It then tried 64 changes to the lowest. Another learned potential relaxed 144 more starts. DFT relaxed 5 of the proposed structures.", "known_errors": ["Against 9 binding energies of H, O and small molecules on Ru, Rh and Ir, derived from measurements, the mean absolute error was 0.33 eV (29% of the mean size) in rev-vdW-DF2, 0.49 (43%) in r²SCAN+rVV10, 0.33 (29%) in optB88-vdW and 0.29 (25%) in RPBE. In rev-vdW-DF2, all of them were too strong. RPBE's error is mostly that of NH₃ and two alkanes, which it binds too weakly or not at all. In rev-vdW-DF2, 7 differences between them of over 0.2 eV (0.61 on average) were 25% off, and 100% had the right sign. So rev-vdW-DF2 missed our pass mark (0.2 eV and 25%, with differences under 50% off and 85% right in sign). Trends between faces are barely tested. No measured case had a halogen, a precursor or a large ligand, or was on Mo or a compound.", "In all 26 whole reactions that were checked against tabulated enthalpies (of metal halides, carbonyls and RuO₄), all four methods put the way from the gaseous precursor to the film too far uphill, by a mean 1.6 to 1.9 eV a molecule (47% to 57% of the mean size). Their spread doesn't show this error, and how it's shared among the steps is unknown.", "A random 75 early fragments were searched again, about three times as hard and from another seed. In rev-vdW-DF2 that found a state over 0.1 eV lower (3% of a mean formation energy) in 6 of them, by at most 0.8 eV. The larger ones among them had had about 50 to 65 starts on PET-MAD, where later ones have 112."], "first_starts_that_became_something_else_on_PET-MAD": {"RuHCl2* + Cl*": 9, "RuCl3* + H*": 4, "RuCl2* + Cl* + H*": 3}, "formation_energy_eV": {"reaction": "Ru(solid) + 3 HCl(g) → RuHCl3* + H2(g)", "rev-vdW-DF2": -3.06, "r²SCAN+rVV10": -3.44, "optB88-vdW": -3.22, "RPBE": -1.73, "range": "1.71 eV, 60% of their mean size (0.38 eV without RPBE)", "signs": "agree"}, "in_rev-vdW-DF2": {"bonded": "Ru to 1 Al and 2 Ru; Cl to 1 Ru (×3); H to 1 Ru", "bonds_to_the_slab_Å": {"Ru1–Al(s)": [2.31], "Ru1–Ru(s)": [2.75, 2.99], "Cl2–Ru(s)": [2.43], "Cl3–Ru(s)": [2.37], "Cl4–Ru(s)": [2.46], "H5–Ru(s)": [1.84]}, "own_bonds_Å": {"Ru1–Cl2": 2.49, "Ru1–Cl3": 2.33, "Ru1–Cl4": 2.36, "Ru1–H5": 1.71}, "bader_charge_e": -1.47, "bader_charges_e": {"Ru1": 0.13, "Cl2": -0.49, "Cl3": -0.42, "Cl4": -0.48, "H5": -0.22}, "work_function_eV": {"clean": 4.91, "with_it": 5.31}, "d_band_centre_of_the_bonded_atoms_when_clean_eV": -0.83, "largest_move_of_a_slab_atom_Å": 0.31, "wavenumbers_cm-1": "43 49 73 125 136 195 197 207 216 227 270 307 534 1084 1462", "poses_and_their_eV_above_it_on_the_structures_mesh": [["Ru to 1 Al and 3 Ru; Cl to 1 Ru (×3); H to 1 Ru", 0.0], ["Ru to 1 Al and 2 Ru; Cl to 1 Ru (×3); H to 1 Ru", 0.0], ["Ru to 2 Al and 2 Ru; Cl to 2 Ru; Cl to 1 Al and 1 Ru (×2); H to 1 Ru", 0.27], ["Ru to 2 Al and 2 Ru; Cl to 1 Ru (×2); Cl to 1 Al and 1 Ru; H to 1 Al", 0.28]], "structure_Å": "Ru1 0.00 0.00 1.93; Cl2 2.42 0.42 2.36; Cl3 -0.43 2.21 2.52; Cl4 0.46 -2.27 2.38; H5 -1.68 -0.32 1.87; Al(s) 0.62 0.00 -0.30; Ru(s) -2.03 -0.08 0.08; Ru(s) -0.31 2.40 0.16; Ru(s) 3.19 0.03 0.09; Ru(s) 1.35 -2.47 0.11"}, "run_times": ["a search for a fragment's poses with the learned potential PET-MAD (69 atoms): 226 s on 16 vCPUs (AMD EPYC).", "relaxations with a learned potential, and not DFT (69 atoms): 29 s on one shared H100.", "rev-vdW-DF2 relaxation of a slab, 6 runs (64 to 69 atoms): 22 to 415 s each on 16 vCPUs (AMD EPYC, Intel Xeon).", "rev-vdW-DF2 single point on a slab, with a search for lower electronic states, 4 runs (64 to 69 atoms): 40 to 566 s each on 16 vCPUs (Intel Xeon).", "r²SCAN+rVV10 single point on a slab, with a search for lower electronic states, 2 runs (64 to 69 atoms): 60 to 98 s each on 16 vCPUs (AMD EPYC).", "optB88-vdW single point on a slab, with a search for lower electronic states, 2 runs (64 to 69 atoms): 43 to 61 s each on 16 vCPUs (Intel Xeon).", "RPBE single point on a slab, with a search for lower electronic states, 2 runs (64 to 69 atoms): 18 to 22 s each on 16 vCPUs (AMD EPYC, Intel Xeon).", "rev-vdW-DF2 force constants of an adsorbate by finite differences in the DFT code (69 atoms): 368 s on 16 vCPUs (Intel Xeon)."]}